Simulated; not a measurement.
{"formula": "NbI5", "space_group": "P-1", "property": "the gap in a hybrid that is tuned to an exact condition in this crystal", "method": {"name": "an optimally tuned hybrid, starting from the crystal as relaxed in r²SCAN+rVV10", "program": "Our DFT code; Quantum ESPRESSO 7.5 and the patched development version 8.0dev_s227 for the tuning; Wannier90 4.0.3", "run_in": "an optimally tuned hybrid with spin–orbit coupling", "in_general": "It is a PBE-based variant of Wing et al.'s hybrid (arXiv:2012.03278). Exact exchange has a share 1/ε∞ at long range. At short range it is tuned until removing an electron from a valence Wannier function costs its level's depth. Elements beyond Ni bring spin–orbit coupling. On 16 simple solids' measured cells, ours missed measured gaps by 0.13 eV on average, 0.4 at worst, allowing for omitted zero-point motion. Quantum ESPRESSO gives the energies, Wannier90 the function, pydefect the images' term and our DFT code the bands. Our own scripts find the share and the function's level and spread, and take spin–orbit coupling and off-mesh edges from a simpler hybrid.", "caveats": ["With r²SCAN's permittivity in place of a hybrid's, this version's gaps lay 0.1 eV under the published method's on average in 16 solids, and 0.3 eV under at most."]}, "notes": ["The crystal as relaxed in r²SCAN+rVV10 was calculated, with no atom moved, in a hybrid based on PBE whose share of exact exchange changes smoothly with the distance between electrons, from one value to another, and is half-way at 1.3 Å. That distance, set by a range parameter of 0.2 per bohr, is held fixed. Quantum ESPRESSO and Wannier90 tuned the share, and our DFT code gave the bands.", "The share at short range was tuned on a Wannier function of the topmost isolated valence bands (15 per formula unit), the one whose mean level was highest in a first trial. Its centre is at I, and its spread is 2.93 Å²."], "values": {"band_gap_by_the_optimally_tuned_hybrid_in_eV": 1.26, "excess_of_the_least_direct_gap_over_the_band_gap_by_the_optimally_tuned_hybrid_in_eV": 0.13, "tuned_share_of_exact_exchange_at_short_range_in_%": 31.5, "spread_of_the_Wannier_function_that_it's_tuned_on_in_Å²": 2.93}, "structure": {"cell": {"a": 7.031, "b": 7.623, "c": 10.353, "alpha": 108.98, "beta": 90.95, "gamma": 116.28}, "sites": [["Nb", "2i", 0.1069, 0.2231, 0.2236], ["I", "2i", 0.0759, 0.8129, 0.558], ["I", "2i", 0.1272, 0.6113, 0.85], ["I", "2i", 0.2479, 0.1897, 0.9542], ["I", "2i", 0.3167, 0.0052, 0.2507], ["I", "2i", 0.4606, 0.592, 0.3369]], "relaxed_in": "r²SCAN+rVV10", "starting_structure": "a measured one from the Crystallography Open Database"}, "notes_on_the_results": {"notes": ["At long range the share is 12.1%, the inverse of the electronic permittivity, which by perturbation theory in r²SCAN is 8.27, the mean of the principal values 7.66, 7.87 and 9.29.", "In exact theory, taking an electron out of the highest filled level costs just that level's depth. A solid's bands are too spread out to show whether a hybrid obeys this, so it is asked of the function. In a cell of 36 atoms, with 0.22 eV added for the hole's periodic images, taking the electron out cost 0.10 eV more than the depth at a share of 25%, and 0.01 eV more than the depth at a share of 31%. A straight line through those gives the tuned share, 31.5%. An error of a tenth in the images' term would move that by 1.4 points.", "Band gap in the tuned hybrid, with spin–orbit coupling: 1.26 eV, indirect, from Γ to a point near k = (0.33, 0.14, −0.34). The least direct gap is 1.40 eV, at Γ. Without the coupling the band gap is 1.58 eV. The change that the coupling makes was found on a coarser k-mesh. Here k is in the reciprocal axes of the conventional cell."]}, "run_times": {"this_calculation": ["Our DFT code, r²SCAN DFPT permittivity and Born charges with their ground state (12 atoms, 60 k-points, 60-point k-mesh for the density and further k-points of its own for the field's response): 3.1 min on 16 vCPUs (Intel Xeon).", "pydefect, image-charge correction: 3 s on 4 vCPUs (AMD EPYC).", "Our DFT code, PBE-based global hybrid single point (12 atoms, 40 k-points): 2.2 min on 32 vCPUs (AMD EPYC).", "Our DFT code, PBE-based global hybrid single point (12 atoms, 12 k-points): 52 s on 16 vCPUs (AMD EPYC).", "Our DFT code, PBE-based global hybrid single point with band energies (12 atoms, 40 k-points, bands at 8 k-points): 2.9 min on 32 vCPUs (AMD EPYC).", "Our DFT code, PBE-based global hybrid single point with band energies (12 atoms, 12 k-points, bands at 10 k-points): 2.0 min on 16 vCPUs (AMD EPYC).", "Our DFT code, range-separated hybrid single point (12 atoms, 40 k-points): 2.3 min on 32 vCPUs (AMD EPYC).", "Our DFT code, range-separated hybrid single point (12 atoms, 12 k-points): 51 s on 16 vCPUs (AMD EPYC).", "Our DFT code, r²SCAN+SOC single point with band energies (12 atoms, 32 k-points, with a search for the band edges over many further k-points): 21 s on 16 vCPUs (AMD EPYC).", "Our DFT code, PBE-based global hybrid+SOC single point with band energies (12 atoms, 12 k-points, bands at 3 k-points): 23 min on 32 vCPUs (Intel Xeon)."]}}